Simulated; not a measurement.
{"formula": "Fe3Co4Al", "space_group": "P4/mmm", "property": "plasma frequency and Fermi velocity", "method": {"name": "r²SCAN", "program": "The DFT code and BoltzTraP2 26.3.1", "known_error": "In our tests on 28 metals, its plasma frequencies missed the measured ones by 13% in the median and were mostly too high, most of all in the magnets Fe and FeSn, at 1.7 and 2.6 times the measured."}, "notes": ["BoltzTraP2 interpolated the bands from 205 irreducible k-points. The sums over the Fermi surface are at 300 K, without spin–orbit coupling. The plasma frequency is Drude's, unscreened. All electrons are taken to have one mean free path λ, which isn't calculated. Correlations that make electrons heavier are left out.", "These are the figures of the magnetic order that is given, and can change much with that order.", "The remaining notes are on the crystal's structure and ground state.", "r²SCAN can give a metal moments that are too large, or that the real one lacks, and can choose the wrong order."], "values": {"plasma_frequency_eV": 5.64, "rms_fermi_velocity_1e5_m_per_s": 8.82, "resistivity_times_mean_free_path_1e-16_ohm_m2": 14.5, "lowest_plasma_frequency_eV": 5.55, "highest_plasma_frequency_eV": 5.81, "resistivity_times_mean_free_path_along_best_axis_1e-16_ohm_m2": 14.4, "resistivity_times_mean_free_path_along_worst_axis_1e-16_ohm_m2": 14.6, "spin_polarisation_of_current_percent": 97}, "structure": {"cell": {"a": 4.013, "c": 5.683}, "sites": [["Fe", "1a", 0, 0, 0], ["Fe", "1b", 0, 0, 0.5], ["Fe", "1c", 0.5, 0.5, 0], ["Co", "4i", 0, 0.5, 0.2445], ["Al", "1d", 0.5, 0.5, 0.5]], "relaxed_in": "r²SCAN", "starting_structure": "a calculated one from the Alexandria database"}, "ground_state": {"method": "r²SCAN", "program": "dft", "energy_above_hull_meV_per_atom": 0, "magnetic_order": "ferromagnetic"}, "notes_on_the_results": {"notes": ["The plasma frequency is 5.55 eV in the ab plane and 5.81 along c, with a root mean square of 5.64.", "The resistivity times λ is 14.6 × 10⁻¹⁶ Ω m² in the ab plane and 14.4 along c, with a harmonic mean of 14.5.", "The mean plasma frequency is 5.59 eV for the majority spin and 0.73 eV for the minority spin, which add in squares. In these sums the two spins have 0.16 and 0.02 states per eV and atom, with root-mean-square velocities of 9.35 and 3.22 × 10⁵ m/s. With one relaxation time, the current's spin polarisation is 97%, in favour of the majority spin."]}, "run_times": {"this_property": ["r²SCAN single point with band energies, 3 runs (8 atoms, 864 k-points, spin-polarised): from 11 s (bands at 90 k-points) to 15 s (bands at 320 k-points) on 16 vCPUs (AMD EPYC), summing to 39 s.", "BoltzTraP2, band interpolation and Boltzmann transport, 2 runs (8 atoms, 13 bands): 20 s (205 irreducible k-points) and 23 s (90 irreducible k-points) on 4 vCPUs (AMD EPYC).", "Together these used 13 vCPU-minutes."]}}